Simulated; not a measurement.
{"formula": "Na2LiCeF8", "space_group": "P2/m", "property": "relaxed structure and formation energy", "method": {"name": "r²SCAN", "program": "dft", "known_error": "On oxides and halides in our tests, it missed measured formation enthalpies by 0.07 eV per atom and volumes by 1% on average. Its competing phases and elements may have used any of our builds. Put on one zero, their energies agreed within 0.13 meV per atom in nine of ten, but about one magnetic run in fifty ended in another state."}, "notes": ["The hull is built from a list of measured and predicted phases of these elements, in the same method. Most of those were relaxed by a learned potential and then loosely by DFT, which in a few left the potential's cell as it was.", "A label such as F1 counts that element's sites, in the structure's order.", "The formation energy is relative to bcc Na, bcc Li, fcc Ce and F₂ molecules.", "Our list of phases has no other structure of this formula, so none was compared.", "Its gap is called direct or indirect in the zone of the magnetic cell, which is twice as large as the crystal's primitive cell and folds its bands.", "Where the moments lie on non-metals, the gap in r²SCAN can be far narrower than a hybrid functional's.", "r²SCAN can choose the wrong magnetic order, or give one to a crystal that really has none."], "caution": "Some of these results are doubtful; see the notes after them.", "values": {"formation_energy_eV_per_atom": -3.174, "energy_above_hull_meV_per_atom": 56, "cohesive_energy_eV_per_atom": 4.4, "band_gap_eV": 2.46, "gap_is_direct": true, "least_direct_gap_eV": 2.46, "density_g_per_cm3": 3.68, "volume_Å3_per_atom": 12.98, "magnetic_order": "antiferromagnetic", "kind_of_order_is_decided_in_this_method": false, "net_moment_μB_per_formula_unit": 0.0, "dimensions_of_bonding": 3, "is_polar": false, "nearest_neighbours_Å": {"Li–F": 1.9, "F–F": 1.95, "Ce–F": 2.17, "Na–F": 2.31}, "neighbours": {"Na": "8 F (7 at 2.31 to 2.45 and 1 at 2.94 Å) [distorted NaF₈ cube; 1 more F at 3.30 Å]", "Li": "6 F (2 at 1.90 and 4 at 2.20 Å, the nearest two 180° apart)", "Ce": "8 F (2 at 2.17, 2 at 2.23 and 4 at 2.35 Å) [CeF₈ cube]", "F1": "1 F at 1.95 Å, 2 Li at 2.20 Å and 2 Na at 2.31 and 2.94 Å", "F2": "2 Na at 2.33 and 2.37 Å and 2 Ce at 2.35 Å", "F3": "1 Li at 1.90 Å, 1 Ce at 2.23 Å and 2 Na at 2.45 Å", "F4": "1 Ce at 2.17 Å and 2 Na at 2.37 Å"}, "shortest_distances_of_other_pairs_Å": {"Na–Li": 3.33, "Na–Na": 3.66, "Li–Ce": 3.68, "Na–Ce": 3.81, "Li–Li": 3.96, "Ce–Ce": 3.96}, "lowest_mixture_of_other_formulas": [{"formula": "Na2CeF6", "space_group": "P321", "share_of_atoms": 0.75, "formation_energy_eV_per_atom": -3.597, "structure_is_from": "the Materials Project"}, {"formula": "LiF", "space_group": "Fm-3m", "share_of_atoms": 0.167, "formation_energy_eV_per_atom": -3.171, "structure_is_from": "the Materials Project"}, {"formula": "F2", "space_group": "C2/c", "share_of_atoms": 0.083, "formation_energy_eV_per_atom": -0.048, "structure_is_from": "the Materials Project"}], "energy_above_that_mixture_meV_per_atom": 56}, "structure": {"cell": {"a": 5.461, "b": 3.956, "c": 7.368, "beta": 101.9}, "sites": [["Na", "2m", 0.4355, 0, 0.2465], ["Li", "1b", 0, 0.5, 0], ["Ce", "1f", 0, 0.5, 0.5], ["F", "2m", 0.1609, 0, 0.9627], ["F", "2m", 0.2287, 0, 0.4927], ["F", "2n", 0.1739, 0.5, 0.252], ["F", "2n", 0.3207, 0.5, 0.7292]], "relaxed_in": "r²SCAN", "before_relaxation": {"source": "a calculated one from the Alexandria database", "space_group": "P-1", "cell": {"a": 4.004, "b": 5.543, "c": 7.511, "alpha": 79.23, "beta": 89.92, "gamma": 89.79}, "sites": [["Na", "2i", 0.4996, 0.4413, 0.7504], ["Li", "1a", 0, 0, 0], ["Ce", "1b", 0, 0, 0.5], ["F", "2i", 0.001, 0.1723, 0.7463], ["F", "2i", 0.0016, 0.3157, 0.2764], ["F", "2i", 0.4856, 0.8337, 0.9697], ["F", "2i", 0.4996, 0.7741, 0.4915]]}}, "notes_on_the_results": {"notes": ["DFT reaches this structure both by itself and after a learned potential has taken the relaxation's first steps. No distortion of lower symmetry was looked for, except any that an order of spins or orbitals brings, so the crystal may be unstable against one.", "The lowest orders that were compared lie within 1 meV per magnetic atom of each other, so in this method the crystal would order only below about 10 K, if at all, unless other pairs of spins couple more strongly.", "The crystal's relaxation began in space group P-1 with 12 atoms in the primitive cell, and ended within 0.03 Å of the higher symmetry of space group P2/m.", "Through its 8 F, Na shares edges with 4 Na, 2 Li and 4 Ce, and corners with 2 Li. Through its 6 F, Li shares edges with 4 Na and 2 Li, and corners with 4 Na and 2 Ce. Through its 8 F, Ce shares edges with 8 Na and 2 Ce, and corners with 2 Li.", "The magnetic order is undecided, since the lowest states are too close to rank with confidence.", "The gap depends on the order: in r²SCAN and on the same k-points, another state, with a net moment of 1.0 μB per formula unit, has a gap that is 0.20 eV narrower."]}, "run_times": {"relaxation_and_ground_state": ["The learned potential PET-MAD, first guess at the structure, which DFT may not use (12 atoms): 15 s on 4 vCPUs (Intel Xeon).", "r²SCAN single point, 10 runs (12 atoms): from 10 s (72 k-points, light settings) to 23 s (60 k-points, spin-polarised) on 4 vCPUs (Intel Xeon), summing to 3.1 min.", "r²SCAN single point, 7 runs (24 atoms, 36 k-points, spin-polarised, light settings): 9 to 16 s each on 16 vCPUs (Intel Xeon), summing to 86 s.", "r²SCAN relaxation, 7 runs (spin-polarised): from 8 s (12 atoms, 72 k-points, 2 steps) to 69 s (12 atoms, 240 k-points, 11 steps) on 16 vCPUs (Intel Xeon), summing to 3.2 min.", "r²SCAN single point (12 atoms, 72 k-points, spin-polarised, light settings): 1.8 min on 4 vCPUs (Intel Xeon).", "r²SCAN single point, 7 runs (24 atoms, 36 k-points, spin-polarised, light settings): 15 to 34 s each on 16 vCPUs (Intel Xeon), summing to 2.9 min.", "r²SCAN single point with band energies, 2 runs (24 atoms, 144 k-points, spin-polarised): 51 s (bands at 31 k-points) and 70 s (bands at 126 k-points) on 16 vCPUs (Intel Xeon).", "Together these used 2.9 vCPU-hours."]}}